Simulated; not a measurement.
{"material": "amorphous Y₀.₇Ta₀.₃O₁.₈ on 4H-SiC", "family": "amorphous insulators on GaN and silicon carbide", "design": {"channel": "4H-SiC", "host": "Y", "guest": "Ta", "share": 0.3, "nitrogen": 0}, "what": "one cell of amorphous Y₀.₇Ta₀.₃O₁.₈", "formula": "Ta11Y25O65", "method": "Quenched from the melt with the learned potential PET-MAD, which also gave the vibrations, and relaxed with its cell in r²SCAN (our DFT code). The gap with vibrations is from one snapshot, so its difference from the gap at rest is noisy. A gap is at Γ. It passes over one filled level for every 20 anions, and up to as many empty ones that are spread over fewer than ten atoms. The optical permittivity is from r²SCAN in VASP.", "check_against_measurements": {"summary": "Barriers for holes were compared with 18 photoemission values from three groups, mostly of simple oxides on GaN. A change of insulator within one group's values was 0.63 eV off, against 1.03 eV for predicting no change, but among the metal oxides alone it was hardly better than predicting no change. Barriers for electrons failed the same check (1.6 eV off, no better than no change), and oxynitrides, the interface's own dipole and the other properties are unchecked.", "properties": {"barrier for holes": {"bar": "missed, with an error in a change of 0.63 eV, where 0.5 was allowed and predicting no change gives 1.03", "least_change_taken_as_resolved": "0.65 eV"}}, "failed": {"barrier for electrons": "an error in a change of 1.63 eV, against a bar of 0.50 and 1.60 for predicting no change"}}, "known_limit": "Against 12 measured cases on GaN and SiC, ten of this method's conduction edges were within about 0.8 eV, as often high as low. MgO's was about 3 eV too low, and that of an oxide of Al and Ti 1.5 eV too high. So a change in the barrier for electrons between insulators was no better than predicting none.", "caveats": ["By our own rule, a cell is partly crystallised if its cations' strongest Bragg peak is over half a perfect crystal's. Glassy ones have 0.15 to 0.4 of it, and some lie between.", "The hybrid's gaps of these glasses can miss those of real films by about 2 eV either way. Silica's is 9.9 eV against a measured 8.9 (Afanas'ev and Stesmans, 2000), and MgO's barriers on GaN are 2.3 eV for holes and 0.1 for electrons, against a measured 1.2 and 2.8 (Supardan and colleagues, 2019)."], "quench_ps": 13.8, "partly_crystallised": false, "density_g_cm3": 6.024, "optical_permittivity_zz": 3.848, "gap_ev": {"r2scan": 4.23, "hse06": 5.253, "dielectric_dependent_pbe0": 6.101, "dielectric_dependent_pbe0_with_vibrations": 5.786}, "cations": {"Ta": {"anions_around": 5.545, "median_bond_angstrom": 1.969}, "Y": {"anions_around": 6.76, "median_bond_angstrom": 2.312}}, "largest_force_left_ev_angstrom": 0.041, "structure_from_learned_potential": {"lattice_angstrom": [[11.317, 0.0, 0.0], [0.0, 11.317, 0.0], [0.0, 0.0, 11.317]], "sites_fractional": [["Ta", 0.0021, 0.901, 0.7722], ["Ta", 0.2583, 0.173, 0.3977], ["O", 0.0997, 0.9858, 0.6486], ["Y", 0.9266, 0.6073, 0.7763], ["Y", 0.9398, 0.5394, 0.1308], ["O", 0.318, 0.1336, 0.5484], ["O", 0.3333, 0.2094, 0.9562], ["Y", 0.6723, 0.6785, 0.6019], ["O", 0.8607, 0.602, 0.314], ["O", 0.9855, 0.5181, 0.9514], ["Ta", 0.7035, 0.4893, 0.3191], ["O", 0.3666, 0.99, 0.9037], ["O", 0.3286, 0.4878, 0.4831], ["Y", 0.0335, 0.3387, 0.8672], ["Y", 0.4563, 0.5555, 0.1674], ["Y", 0.9667, 0.6791, 0.4719], ["Y", 0.4071, 0.3991, 0.9082], ["O", 0.6626, 0.872, 0.6318], ["O", 0.5575, 0.2797, 0.9397], ["O", 0.8407, 0.6932, 0.0535], ["Ta", 0.7781, 0.3999, 0.6236], ["O", 0.2695, 0.219, 0.2231], ["O", 0.9582, 0.2063, 0.2783], ["O", 0.1713, 0.0402, 0.3654], ["O", 0.0306, 0.7616, 0.8844], ["O", 0.8299, 0.4011, 0.2246], ["O", 0.9344, 0.3333, 0.5743], ["O", 0.3173, 0.9161, 0.125], ["Ta", 0.3686, 0.7569, 0.6956], ["O", 0.4343, 0.1383, 0.3555], ["Y", 0.9724, 0.3762, 0.3852], ["Y", 0.7312, 0.754, 0.2724], ["O", 0.4643, 0.14, 0.7514], ["Y", 0.9896, 0.1562, 0.6306], ["Y", 0.5279, 0.1602, 0.5637], ["O", 0.6183, 0.8254, 0.007], ["O", 0.4734, 0.6524, 0.6072], ["O", 0.3474, 0.9134, 0.6454], ["O", 0.315, 0.6726, 0.1026], ["Y", 0.437, 0.9581, 0.2723], ["Y", 0.6693, 0.6437, 0.9704], ["O", 0.369, 0.4306, 0.7159], ["O", 0.1219, 0.9862, 0.8664], ["O", 0.8579, 0.8744, 0.186], ["Y", 0.202, 0.8753, 0.5046], ["O", 0.8778, 0.9086, 0.9168], ["O", 0.8707, 0.0778, 0.1057], ["O", 0.6115, 0.8991, 0.251], ["O", 0.9242, 0.191, 0.8022], ["O", 0.1471, 0.2466, 0.7157], ["Y", 0.2651, 0.0802, 0.7345], ["O", 0.5073, 0.7957, 0.8017], ["Y", 0.2089, 0.0476, 0.025], ["Y", 0.1745, 0.4327, 0.5996], ["O", 0.0667, 0.8175, 0.3705], ["O", 0.0967, 0.51, 0.7564], ["Y", 0.6884, 0.8861, 0.8186], ["O", 0.215, 0.4275, 0.9658], ["O", 0.7462, 0.6955, 0.7999], ["Ta", 0.4554, 0.4732, 0.582], ["O", 0.8594, 0.9799, 0.6965], ["O", 0.0635, 0.695, 0.1042], ["O", 0.147, 0.2835, 0.4489], ["O", 0.6517, 0.6007, 0.1721], ["O", 0.859, 0.3109, 0.0073], ["O", 0.5639, 0.4119, 0.271], ["O", 0.7617, 0.3954, 0.4434], ["Ta", 0.4809, 0.1225, 0.9206], ["Y", 0.7513, 0.2381, 0.8553], ["Y", 0.4142, 0.8086, 0.9755], ["O", 0.0652, 0.5211, 0.4649], ["O", 0.377, 0.3889, 0.119], ["O", 0.9855, 0.7744, 0.6613], ["O", 0.5082, 0.3341, 0.5115], ["O", 0.4975, 0.5586, 0.9776], ["O", 0.629, 0.4885, 0.6413], ["O", 0.9147, 0.0379, 0.4702], ["O", 0.2359, 0.7134, 0.603], ["O", 0.7994, 0.81, 0.4532], ["O", 0.2934, 0.7214, 0.8444], ["Y", 0.2008, 0.7888, 0.2171], ["Ta", 0.7805, 0.9554, 0.5367], ["Ta", 0.9522, 0.8228, 0.0467], ["Y", 0.6894, 0.9966, 0.1021], ["O", 0.8294, 0.4209, 0.7839], ["O", 0.8425, 0.5733, 0.5966], ["O", 0.686, 0.1938, 0.1838], ["O", 0.0975, 0.4268, 0.1989], ["O", 0.7023, 0.2529, 0.6623], ["O", 0.0757, 0.9265, 0.1219], ["Y", 0.1615, 0.616, 0.9394], ["Ta", 0.8443, 0.2331, 0.1534], ["O", 0.6396, 0.6156, 0.4084], ["Ta", 0.2035, 0.3363, 0.1124], ["O", 0.4999, 0.0768, 0.0947], ["Y", 0.4926, 0.2461, 0.2005], ["Y", 0.9809, 0.0046, 0.2876], ["O", 0.3262, 0.8344, 0.3609], ["O", 0.65, 0.0629, 0.9069], ["O", 0.1059, 0.2263, 0.0365], ["O", 0.6665, 0.0547, 0.4797]]}, "structure_after_r2scan": {"lattice_angstrom": [[11.164, -0.062, -0.089], [-0.062, 11.53, -0.039], [-0.089, -0.039, 11.25]], "sites_fractional": [["Ta", 0.0001, 0.9011, 0.7737], ["Ta", 0.2601, 0.1723, 0.3936], ["O", 0.0945, 0.9877, 0.6491], ["Y", 0.9267, 0.6084, 0.7794], ["Y", 0.9415, 0.5404, 0.1314], ["O", 0.3117, 0.1154, 0.5437], ["O", 0.3333, 0.2074, 0.9662], ["Y", 0.6748, 0.6759, 0.5959], ["O", 0.8628, 0.6034, 0.3129], ["O", 0.987, 0.519, 0.952], ["Ta", 0.7073, 0.4916, 0.3156], ["O", 0.3639, 0.9939, 0.9066], ["O", 0.3237, 0.4995, 0.486], ["Y", 0.0298, 0.3406, 0.865], ["Y", 0.4574, 0.5528, 0.1641], ["Y", 0.9769, 0.6807, 0.4754], ["Y", 0.4054, 0.3906, 0.9078], ["O", 0.6592, 0.8636, 0.6298], ["O", 0.559, 0.2759, 0.9513], ["O", 0.841, 0.6903, 0.0518], ["Ta", 0.7818, 0.4015, 0.62], ["O", 0.2681, 0.212, 0.2157], ["O", 0.9602, 0.2073, 0.2813], ["O", 0.1673, 0.0436, 0.3572], ["O", 0.035, 0.7623, 0.8882], ["O", 0.8339, 0.4008, 0.2217], ["O", 0.94, 0.3341, 0.5748], ["O", 0.3206, 0.9194, 0.1297], ["Ta", 0.3648, 0.7586, 0.6973], ["O", 0.4371, 0.1457, 0.3549], ["Y", 0.9763, 0.3765, 0.3827], ["Y", 0.7334, 0.7522, 0.2663], ["O", 0.4596, 0.1489, 0.7548], ["Y", 0.9838, 0.1545, 0.6287], ["Y", 0.5239, 0.1626, 0.5651], ["O", 0.6208, 0.8242, 0.0111], ["O", 0.473, 0.6519, 0.6171], ["O", 0.3491, 0.915, 0.6558], ["O", 0.3214, 0.6775, 0.1045], ["Y", 0.4472, 0.965, 0.2769], ["Y", 0.6637, 0.6453, 0.9658], ["O", 0.3637, 0.4335, 0.7185], ["O", 0.1211, 0.9866, 0.8691], ["O", 0.8584, 0.8736, 0.1813], ["Y", 0.2084, 0.892, 0.5044], ["O", 0.878, 0.9048, 0.9162], ["O", 0.8759, 0.0791, 0.1084], ["O", 0.6195, 0.9008, 0.2525], ["O", 0.9192, 0.1908, 0.7986], ["O", 0.1464, 0.245, 0.7155], ["Y", 0.2607, 0.0804, 0.7379], ["O", 0.5054, 0.7988, 0.8083], ["Y", 0.2083, 0.0501, 0.0321], ["Y", 0.1708, 0.4289, 0.6021], ["O", 0.0707, 0.8199, 0.3726], ["O", 0.0964, 0.511, 0.756], ["Y", 0.6869, 0.8834, 0.8173], ["O", 0.2136, 0.4236, 0.9633], ["O", 0.7439, 0.6938, 0.7973], ["Ta", 0.4507, 0.4754, 0.585], ["O", 0.8549, 0.9783, 0.6948], ["O", 0.0676, 0.6936, 0.1085], ["O", 0.1561, 0.2862, 0.4453], ["O", 0.6543, 0.5971, 0.1669], ["O", 0.8591, 0.3072, 0.004], ["O", 0.5666, 0.4111, 0.268], ["O", 0.7658, 0.3976, 0.44], ["Ta", 0.4817, 0.1207, 0.9244], ["Y", 0.7468, 0.2393, 0.8519], ["Y", 0.4127, 0.816, 0.9795], ["O", 0.0662, 0.521, 0.4649], ["O", 0.3748, 0.3884, 0.1212], ["O", 0.9805, 0.7748, 0.6654], ["O", 0.4864, 0.3317, 0.5164], ["O", 0.4951, 0.5489, 0.9745], ["O", 0.6296, 0.487, 0.6296], ["O", 0.9076, 0.0353, 0.4676], ["O", 0.2298, 0.7261, 0.5983], ["O", 0.7991, 0.8059, 0.4525], ["O", 0.2906, 0.7237, 0.8457], ["Y", 0.2064, 0.793, 0.2221], ["Ta", 0.7749, 0.9496, 0.5347], ["Ta", 0.9563, 0.8167, 0.0457], ["Y", 0.6954, 0.9947, 0.1011], ["O", 0.8309, 0.4201, 0.7834], ["O", 0.8465, 0.5714, 0.5971], ["O", 0.6897, 0.193, 0.1852], ["O", 0.0985, 0.4236, 0.1966], ["O", 0.6997, 0.2573, 0.6561], ["O", 0.0774, 0.9229, 0.1222], ["Y", 0.1665, 0.6127, 0.9436], ["Ta", 0.8477, 0.2335, 0.1524], ["O", 0.6385, 0.6145, 0.4027], ["Ta", 0.2023, 0.3323, 0.11], ["O", 0.5044, 0.0735, 0.097], ["Y", 0.4952, 0.2474, 0.194], ["Y", 0.9783, 0.0059, 0.2848], ["O", 0.3343, 0.8461, 0.3661], ["O", 0.6491, 0.0609, 0.9041], ["O", 0.1009, 0.226, 0.031], ["O", 0.6554, 0.047, 0.4845]]}, "run_times": ["r²SCAN and HSE06 on the channel's crystal in our DFT code (8 atoms): 8 s on 16 vCPUs (Intel Xeon).", "melt, quench and vibrations of the glass with PET-MAD, 6 runs (101 atoms): 1,270 to 1,423 s each on 4 vCPUs (AMD EPYC).", "r²SCAN relaxation of the glass in our DFT code, 6 runs (101 atoms): 115 to 1,038 s each on 16 vCPUs (AMD EPYC, Intel Xeon).", "levels of the glass in our DFT code, once with HSE06 and twice with dielectric-dependent PBE0, 6 runs (101 atoms): 307 to 433 s each on 16 vCPUs (Intel Xeon).", "melt and quench of the insulator on the channel with PET-MAD, 10 runs (275 atoms): 508 to 1,639 s each on 16 vCPUs (AMD EPYC, Intel Xeon).", "r²SCAN relaxation of the stack in our DFT code, 10 runs (371 atoms): 217 to 518 s each on 16 vCPUs (Intel Xeon)."]}